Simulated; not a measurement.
{"material": "amorphous SiO₂/largely crystalline HfO₂ with an oxide layer of 50% Sn and 50% W, at 10.9×10¹⁴ cations/cm²", "family": "thinner and thicker dipole layers between amorphous silica and largely crystalline hafnia", "design": {"dopant": "W", "codopant": "Sn", "share": 50, "cations": 12}, "added_cations_1e14_per_cm2": {"Sn": 5.44, "W": 5.44}, "method": "Learned potentials made this structure. NEP89 quenched the two films, and PET-MAD relaxed them, and then, with every mass set to 25 u, melted the middle of the stack at 5000 K, held it at 3200 K for 4.5 ps, cooled it to 1400 K in 9 ps and then to 100 K, and relaxed it. r²SCAN at 500 eV (PAW, Γ point, dipole correction) then relaxed it for up to 12 steps, towards 0.12 eV/Å. Atoms tagged 0 stayed where the potentials put them, and those tagged 2 moved as one body. The undoped stacks' and crystalline oxides' values were calculated beforehand in the DFT code, with the same PAW files. A threshold shift is the vacuum step of a blank, which is the same stack with a layer of HfO₂, less this stack's. The blank's layer has as many cations as this one. What HSE06 adds to the blank is taken from a blank with eight. No cell was tested for whether bonds still join the silica to the hafnia.", "check_against_measurements": "At this dose the method failed its check. With La, Al and Y, mean shifts from the blank were 0.37 V off, where predicting no shift gives 0.29, though the three came out in the measured order. From the stack with no layer, which wasn't the check's zero, they were 0.20 V off. The measured values were interpolated or scaled from other doses, and the other elements and quantities are unchecked at this one. No measured shift was compared for Sn. No measured shift was compared for W.", "limits": "There is no silicon channel, gate metal or fixed charge, and the layer was put at the interface by hand. The potentials have no explicit long-range electrostatics. PET-MAD's energies favour large dipoles more than r²SCAN's do, so it probably exaggerates differences between layers. The slab's free faces can set its gap. The melt's height is fixed by an assumed volume for each oxide, which the added thickness mostly repeats.", "note": "This is one small glass. Its step scatters from glass to glass by 0.6 to 1.2 V, depending on the layer, so only the mean of many is a prediction. A state's shares are as the DFT code divides it among the atoms, and another division would give other shares.", "zero_of_the_shifts": "The blank only adds HfO₂ to HfO₂, which should shift nothing, yet its vacuum step lies 0.41 ± 0.05 V from that of the stack with no layer, for an unknown cause. So the zero of these shifts is unsure by about that much, and those from the blank were mostly more negative than the measured ones.", "threshold_shift_of_all_cells_V": {"mean": -0.424, "standard_error": 0.084, "cells": 115, "mean_from_the_stack_with_no_layer": -0.031}, "r2SCAN": {"vacuum_step_hafnia_less_silica_eV": -1.109, "slab_gap_eV": 2.744, "highest_filled_state_shares": {"O": 0.96, "Si": 0.0, "Hf": 0.04, "W": 0.0, "Sn": 0.0}, "lowest_empty_state_shares": {"O": 0.37, "Si": 0.0, "Hf": 0.05, "W": 0.56, "Sn": 0.03}, "threshold_shift_V": -0.978, "largest_force_left_eV_per_angstrom": 0.114, "dopants": {"Sn": {"effective_coordination_number": 4.81, "oxygen_bond_angstrom": 2.001, "share_of_its_oxygens_on_Si": 0.18, "share_of_its_oxygens_on_Hf": 0.54}, "W": {"effective_coordination_number": 4.51, "oxygen_bond_angstrom": 1.841, "share_of_its_oxygens_on_Si": 0.11, "share_of_its_oxygens_on_Hf": 0.48}}, "Si_O_Si_bridges": 43, "oxygens_on_one_Si": 10, "O_O_bonds": 0}, "structure_from_the_learned_potentials": {"cell_angstrom": [10.5, 10.5, 32.0], "elements": "O O Si O Si O O O O O Si Si O O O O O O O Si O O Si O O O O O Si O O O O Si O Si O Si O O Si O O O Si O O O Si O Si Si Si Si Si O O O O O O O O O Si Si Si Si O Si O Si O O O Hf O O O O O O O Hf Hf O O O O O Hf Hf O O O O O O Hf Hf O O Hf O Hf O O Hf Hf O Hf Hf O O Hf O Hf O O Hf O O O O O O Hf O Hf O O Hf O O O Hf O Hf Hf O O Hf Hf O O O W O O O O O W O O O O O O Sn O O Sn O W O O Sn O O W W W O O O O O O O Sn O Sn Sn O O", "tags": "111011001000011111000100110010101011101010011011010000000011000001111111212212121112222111212211112111111221122112221222212122221122111211222112111111111111111111111111111111111111111111", "positions_angstrom": [[2.325, 0.321, 12.698], [10.123, 4.232, 9.384], [1.333, 0.657, 9.425], [2.556, 7.418, 8.837], [3.299, 0.99, 11.581], [4.37, 3.19, 14.795], [2.048, 0.667, 8.01], [3.734, 3.728, 6.077], [1.409, 9.619, 9.947], [0.396, 8.59, 7.793], [4.088, 7.032, 8.487], [5.14, 9.681, 6.958], [4.251, 5.845, 7.4], [6.436, 3.126, 17.132], [4.556, 7.721, 11.931], [4.609, 3.992, 18.827], [0.147, 7.406, 10.112], [2.29, 1.499, 10.411], [7.866, 5.01, 7.688], [4.957, 4.532, 6.761], [5.914, 10.472, 8.159], [10.336, 1.228, 9.218], [1.022, 4.642, 8.65], [4.654, 8.32, 7.697], [8.079, 0.099, 9.642], [6.278, 8.825, 10.242], [7.579, 8.41, 7.988], [7.849, 2.363, 8.427], [0.63, 3.496, 13.584], [9.134, 9.117, 5.916], [0.423, 1.847, 13.83], [1.551, 3.405, 7.739], [7.411, 4.388, 10.006], [1.189, 8.236, 9.141], [5.897, 5.344, 12.222], [10.3, 6.838, 11.616], [3.547, 5.157, 11.917], [7.139, 3.821, 8.507], [4.947, 5.472, 16.46], [9.204, 5.132, 5.545], [1.997, 4.968, 11.472], [6.347, 9.361, 5.882], [3.873, 10.435, 6.285], [2.05, 4.945, 9.848], [4.759, 6.203, 11.429], [7.524, 7.031, 5.801], [6.875, 2.751, 13.2], [4.288, 10.291, 11.109], [2.306, 0.413, 6.427], [4.115, 2.278, 12.073], [7.704, 5.474, 6.139], [7.001, 9.549, 8.983], [0.225, 5.644, 5.932], [2.143, 3.384, 6.197], [7.676, 8.526, 6.363], [5.615, 3.677, 7.978], [6.231, 4.824, 5.733], [2.024, 1.841, 5.693], [4.8, 6.376, 9.806], [8.898, 2.576, 10.88], [0.423, 7.21, 5.476], [0.58, 5.734, 7.526], [1.295, 9.807, 5.761], [1.266, 4.502, 5.368], [0.193, 8.676, 6.201], [3.996, 1.624, 15.323], [8.957, 4.233, 10.528], [8.784, 1.565, 9.55], [9.282, 5.541, 11.44], [5.329, 9.119, 11.537], [6.17, 9.487, 12.835], [1.456, 0.573, 14.016], [9.237, 6.918, 24.798], [8.09, 8.219, 14.705], [7.487, 9.671, 26.571], [5.74, 8.382, 26.191], [0.619, 4.987, 19.565], [2.242, 4.398, 24.608], [8.244, 6.143, 18.422], [3.991, 1.988, 26.63], [4.175, 0.714, 19.421], [1.574, 4.251, 14.628], [8.691, 7.807, 21.535], [9.244, 3.14, 26.196], [0.489, 0.554, 25.097], [5.745, 4.39, 24.611], [0.493, 1.988, 26.625], [8.986, 5.362, 20.704], [3.736, 0.427, 22.939], [4.001, 3.168, 22.881], [9.238, 8.383, 26.19], [9.348, 9.449, 22.477], [3.984, 9.672, 26.566], [7.488, 7.231, 26.618], [6.044, 7.06, 18.238], [0.663, 8.271, 22.348], [4.083, 5.769, 22.838], [7.906, 0.287, 22.814], [7.489, 5.799, 25.091], [5.962, 9.985, 19.378], [7.401, 3.045, 22.884], [0.455, 0.327, 22.95], [4.208, 6.947, 20.988], [0.782, 2.931, 22.239], [2.643, 4.747, 19.269], [3.986, 7.233, 26.617], [3.989, 4.428, 26.563], [2.157, 9.729, 22.525], [6.611, 9.782, 14.689], [0.485, 9.674, 26.562], [3.988, 5.801, 25.091], [7.374, 7.052, 20.102], [3.666, 6.476, 19.118], [7.493, 1.986, 26.632], [3.99, 0.554, 25.103], [0.491, 4.429, 26.559], [5.782, 4.362, 22.496], [5.743, 9.641, 24.613], [2.24, 6.921, 24.793], [5.744, 3.136, 26.198], [2.242, 1.668, 24.809], [2.054, 0.632, 20.961], [5.739, 6.915, 24.801], [0.335, 5.433, 22.876], [2.237, 9.644, 24.608], [9.241, 4.393, 24.608], [2.242, 3.14, 26.194], [5.742, 1.665, 24.816], [2.36, 4.318, 22.482], [10.472, 7.619, 19.405], [9.24, 1.669, 24.812], [7.491, 0.552, 25.104], [5.734, 2.901, 21.042], [5.776, 0.309, 21.217], [5.914, 5.773, 20.914], [2.238, 8.385, 26.187], [8.617, 2.411, 16.039], [4.111, 1.685, 21.353], [0.488, 5.803, 25.086], [7.494, 4.427, 26.566], [9.233, 9.644, 24.611], [9.047, 4.222, 22.529], [0.188, 6.696, 21.126], [0.49, 7.233, 26.613], [9.559, 3.867, 13.628], [9.856, 7.876, 12.766], [0.315, 1.612, 20.973], [5.079, 0.584, 14.825], [10.359, 5.077, 17.062], [4.313, 8.98, 18.188], [9.348, 0.655, 17.905], [9.817, 8.728, 16.526], [4.779, 3.751, 17.107], [1.322, 3.641, 12.108], [7.831, 8.955, 19.122], [1.174, 9.896, 18.226], [9.105, 2.499, 21.169], [1.24, 6.234, 12.096], [0.307, 6.826, 14.986], [9.795, 9.268, 18.533], [8.236, 0.341, 14.25], [7.167, 1.255, 19.311], [2.768, 9.854, 19.224], [0.673, 2.233, 19.436], [7.907, 1.616, 17.516], [3.051, 8.71, 20.945], [2.876, 7.072, 16.508], [5.196, 3.628, 12.972], [2.896, 3.366, 20.682], [0.555, 9.786, 14.37], [9.878, 8.345, 14.742], [4.679, 7.346, 17.144], [9.494, 4.899, 18.624], [2.487, 1.07, 15.147], [6.867, 0.307, 16.884], [5.434, 8.256, 15.826], [7.545, 5.507, 23.001], [4.024, 2.028, 16.907], [9.843, 10.473, 20.666], [2.609, 4.384, 17.284], [8.519, 2.245, 14.041], [2.245, 5.949, 21.142], [7.29, 1.618, 21.421], [1.566, 5.612, 16.047], [8.704, 3.335, 18.547], [5.74, 8.279, 20.533]]}, "structure_after_r2SCAN": {"cell_angstrom": [10.5, 10.5, 32.0], "elements": "O O Si O Si O O O O O Si Si O O O O O O O Si O O Si O O O O O Si O O O O Si O Si O Si O O Si O O O Si O O O Si O Si Si Si Si Si O O O O O O O O O Si Si Si Si O Si O Si O O O Hf O O O O O O O Hf Hf O O O O O Hf Hf O O O O O O Hf Hf O O Hf O Hf O O Hf Hf O Hf Hf O O Hf O Hf O O Hf O O O O O O Hf O Hf O O Hf O O O Hf O Hf Hf O O Hf Hf O O O W O O O O O W O O O O O O Sn O O Sn O W O O Sn O O W W W O O O O O O O Sn O Sn Sn O O", "tags": "111011001000011111000100110010101011101010011011010000000011000001111111212212121112222111212211112111111221122112221222212122221122111211222112111111111111111111111111111111111111111111", "positions_angstrom": [[2.552, 0.424, 12.686], [10.141, 4.231, 9.406], [1.344, 0.655, 9.43], [2.556, 7.418, 8.837], [3.428, 1.06, 11.484], [4.513, 3.244, 14.684], [2.048, 0.667, 8.01], [3.734, 3.728, 6.077], [1.407, 9.618, 9.954], [0.396, 8.59, 7.793], [4.088, 7.032, 8.487], [5.14, 9.681, 6.958], [4.251, 5.845, 7.4], [6.688, 3.178, 16.941], [4.575, 7.783, 11.922], [4.924, 4.124, 18.656], [0.156, 7.38, 10.077], [2.33, 1.505, 10.377], [7.866, 5.01, 7.688], [4.957, 4.532, 6.761], [5.914, 10.472, 8.159], [10.344, 1.23, 9.242], [1.022, 4.642, 8.65], [4.654, 8.32, 7.697], [8.077, 0.103, 9.643], [6.318, 8.791, 10.231], [7.579, 8.41, 7.988], [7.849, 2.363, 8.427], [0.797, 3.527, 13.504], [9.134, 9.117, 5.916], [0.606, 1.894, 13.79], [1.551, 3.405, 7.739], [7.411, 4.378, 10.009], [1.189, 8.236, 9.141], [5.961, 5.425, 12.194], [10.314, 6.833, 11.581], [3.599, 5.227, 11.884], [7.139, 3.821, 8.507], [5.243, 5.572, 16.285], [9.204, 5.132, 5.545], [2.07, 4.984, 11.413], [6.347, 9.361, 5.882], [3.873, 10.435, 6.285], [2.098, 4.968, 9.795], [4.805, 6.27, 11.417], [7.524, 7.031, 5.801], [7.003, 2.823, 13.104], [4.39, 10.34, 11.016], [2.306, 0.413, 6.427], [4.283, 2.367, 11.86], [7.704, 5.474, 6.139], [7.001, 9.549, 8.983], [0.225, 5.644, 5.932], [2.143, 3.384, 6.197], [7.676, 8.526, 6.363], [5.615, 3.677, 7.978], [6.231, 4.824, 5.733], [2.024, 1.841, 5.693], [4.833, 6.414, 9.796], [8.908, 2.581, 10.892], [0.423, 7.21, 5.476], [0.58, 5.734, 7.526], [1.295, 9.807, 5.761], [1.266, 4.502, 5.368], [0.193, 8.676, 6.201], [4.166, 1.686, 15.271], [8.959, 4.244, 10.532], [8.786, 1.565, 9.554], [9.259, 5.57, 11.421], [5.38, 9.154, 11.507], [6.256, 9.533, 12.777], [1.644, 0.634, 13.979], [9.632, 7.069, 24.586], [8.269, 8.302, 14.678], [7.882, 9.822, 26.36], [6.135, 8.533, 25.98], [0.945, 5.093, 19.401], [2.637, 4.55, 24.396], [8.535, 6.225, 18.264], [4.386, 2.139, 26.419], [4.544, 0.858, 19.219], [1.75, 4.321, 14.509], [9.077, 7.94, 21.349], [9.639, 3.291, 25.984], [0.884, 0.706, 24.886], [6.14, 4.541, 24.4], [0.888, 2.14, 26.413], [9.34, 5.489, 20.517], [4.113, 0.582, 22.721], [4.384, 3.325, 22.671], [9.633, 8.534, 25.978], [9.734, 9.589, 22.282], [4.38, 9.824, 26.354], [7.884, 7.382, 26.407], [6.375, 7.231, 18.02], [1.042, 8.425, 22.141], [4.454, 5.929, 22.624], [8.294, 0.428, 22.603], [7.884, 5.95, 24.88], [6.318, 10.123, 19.144], [7.774, 3.188, 22.684], [0.84, 0.479, 22.734], [4.578, 7.093, 20.774], [1.166, 3.068, 22.036], [2.958, 4.889, 19.078], [4.381, 7.384, 26.406], [4.384, 4.579, 26.352], [2.54, 9.878, 22.323], [6.794, 9.848, 14.597], [0.88, 9.825, 26.351], [4.383, 5.953, 24.88], [7.739, 7.211, 19.915], [4.026, 6.609, 18.896], [7.888, 2.137, 26.421], [4.385, 0.706, 24.892], [0.886, 4.58, 26.348], [6.164, 4.518, 22.286], [6.138, 9.792, 24.402], [2.635, 7.072, 24.582], [6.139, 3.288, 25.987], [2.637, 1.82, 24.598], [2.423, 0.762, 20.744], [6.134, 7.066, 24.59], [0.723, 5.571, 22.665], [2.632, 9.796, 24.396], [9.636, 4.545, 24.397], [2.637, 3.291, 25.982], [6.137, 1.816, 24.605], [2.74, 4.474, 22.275], [10.819, 7.729, 19.206], [9.635, 1.82, 24.6], [7.886, 0.703, 24.893], [6.118, 3.056, 20.838], [6.149, 0.451, 21.002], [6.281, 5.928, 20.71], [2.633, 8.536, 25.976], [8.839, 2.492, 15.831], [4.493, 1.838, 21.146], [0.883, 5.955, 24.874], [7.889, 4.578, 26.355], [9.628, 9.795, 24.4], [9.428, 4.351, 22.333], [0.552, 6.844, 20.941], [0.885, 7.384, 26.402], [9.731, 3.909, 13.489], [9.927, 7.923, 12.694], [0.69, 1.754, 20.773], [5.276, 0.671, 14.785], [10.654, 5.206, 16.922], [4.626, 9.115, 17.99], [9.687, 0.768, 17.652], [10.08, 8.809, 16.425], [5.052, 3.849, 16.943], [1.481, 3.615, 12.026], [8.196, 9.087, 18.961], [1.53, 10.009, 18.04], [9.483, 2.621, 20.986], [1.241, 6.193, 12.052], [0.523, 6.906, 14.86], [10.154, 9.415, 18.385], [8.422, 0.39, 14.064], [7.559, 1.387, 19.151], [3.127, 10.012, 19.03], [1.039, 2.36, 19.226], [8.217, 1.713, 17.346], [3.42, 8.852, 20.743], [3.131, 7.154, 16.346], [5.317, 3.67, 12.867], [3.249, 3.514, 20.484], [0.749, 9.829, 14.246], [10.059, 8.413, 14.65], [4.958, 7.428, 16.986], [9.799, 4.997, 18.482], [2.662, 1.11, 15.133], [7.129, 0.367, 16.82], [5.638, 8.337, 15.623], [7.936, 5.647, 22.787], [4.239, 2.139, 16.83], [10.231, 10.599, 20.448], [2.891, 4.498, 17.108], [8.686, 2.285, 13.846], [2.617, 6.096, 20.918], [7.654, 1.754, 21.232], [1.825, 5.717, 15.884], [9.02, 3.423, 18.34], [6.09, 8.425, 20.309]]}, "run_times": ["melt and quench of 2 cells with the learned potential PET-MAD, 64 runs (186 atoms): 2,515 to 9,291 s each on 4 vCPUs (AMD EPYC, Intel Xeon).", "r²SCAN relaxation, 127 runs (186 atoms): 167 to 864 s each on 16 vCPUs (AMD EPYC, Intel Xeon).", "HSE06 single point, 4 runs (186 atoms): 613 to 890 s each on 16 vCPUs (AMD EPYC)."]}